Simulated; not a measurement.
{"formula": "InAsO3", "space_group": "Pnma", "property": "orbital make-up of the electronic states", "method": {"name": "r²SCAN, with Löwdin's projections of the states", "program": "our DFT code", "known_error": "In our tests on 61 crystals, our DFT code and VASP agreed within 0.05 eV on a centre and 1 point on a share nine times in ten, but another choice of orbitals often changes a share by 10 to 60% of itself, and typically moves a centre by 0.1 eV, or by 0.3 for an early metal's d and 0.7 for a metal's p."}, "notes": ["Our DFT code projects the states on free atoms' orbitals, made orthogonal by Löwdin's method, and our own script averages over energy, so counts and shares are approximate.", "A shell's centre is the mean energy of the middle 80% of its filled states, over all its element's atoms, and its marks are the means around their 10% and 90% points. Its count includes its share of the bonds, so a formally empty shell has one too.", "What a shell has below the lowest energy that is counted, as in the 2s bands of N, O and F, is left out, so its count can be short.", "Energies are from the valence-band top, and states are counted down to −12 eV, or −17 for In 5s and As 4s. A shell may have gaps between its marks, so its centre is a mean and needn't be a level. Weight in a distant band can pull a mark far out, and the centre too.", "The shares of the highest filled and the lowest empty state are means over any states that are degenerate with them. Those within 0.3 eV can differ, since a flatter band nearby can outweigh that state.", "The rest of the states lies in shells that aren't named, such as most elements' outer s, or in no orbital, as between the atoms.", "These states are calculated without spin–orbit coupling, which would split In 5p.", "The remaining notes are on the crystal's structure and ground state.", "The gap in r²SCAN is typically 20 to 30% too narrow, by our tests."], "values": {"filled_shells": {"In 5s": {"electrons_per_atom": 0.6, "centre_eV": -6.18, "lower_mark_eV": -8.0, "upper_mark_eV": -3.1}, "In 5p": {"electrons_per_atom": 0.8, "centre_eV": -4.59, "lower_mark_eV": -7.3, "upper_mark_eV": -2.2}, "As 4s": {"electrons_per_atom": 1.3, "centre_eV": -7.09, "lower_mark_eV": -10.1, "upper_mark_eV": -0.4}, "As 4p": {"electrons_per_atom": 1.7, "centre_eV": -4.18, "lower_mark_eV": -6.4, "upper_mark_eV": -0.5}, "O 2p": {"electrons_per_atom": 4.9, "centre_eV": -3.65, "lower_mark_eV": -6.9, "upper_mark_eV": -1.4}}, "shares_within_0.3_eV_of_the_valence_band_top_percent": {"O 2p": 52, "As 4s": 21, "As 4p": 21, "In 5p": 2, "In 5s": 1, "the rest": 2}, "shares_within_0.3_eV_of_the_conduction_band_bottom_percent": {"In 5s": 45, "As 4p": 22, "O 2p": 11, "In 5p": 3, "As 4s": 2, "the rest": 17}, "shares_of_the_highest_filled_state_percent": {"O 2p": 51, "As 4s": 24, "As 4p": 21, "In 5p": 1, "In 5s": 1, "the rest": 2}, "shares_of_the_lowest_empty_state_percent": {"In 5s": 46, "As 4p": 25, "O 2p": 7, "In 5p": 2, "As 4s": 2, "the rest": 17}}, "structure": {"cell": {"a": 6.139, "b": 7.914, "c": 5.156}, "sites": [["In", "4a", 0, 0, 0], ["As", "4c", 0.0129, 0.25, 0.4782], ["O", "4c", 0.0629, 0.25, 0.8217], ["O", "8d", 0.1806, 0.076, 0.3668]], "relaxed_in": "r²SCAN", "starting_structure": "a calculated one from the Alexandria database"}, "ground_state": {"method": "r²SCAN", "program": "our DFT code", "energy_above_hull_meV_per_atom": 43, "magnetic_order": "none"}, "run_times": {"this_property": ["Our DFT code, r²SCAN single point with density of states (20 atoms, 80 k-points, 693-point k-mesh for the density of states): 20 s on 16 vCPUs (AMD EPYC)."]}}